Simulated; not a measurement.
{"formula": "NaCdPO4", "space_group": "Pnma", "property": "infrared spectrum", "method": {"name": "r²SCAN, from the harmonic vibrations at Γ and the Born charges", "program": "dft", "known_error": "In our tests of r²SCAN on 200 measured infrared and Raman lines of 41 crystals, half of the frequencies were within 1.6% and nine in ten within 7%, soft ones worst, but no intensity was compared with a measurement."}, "notes": ["By symmetry, the optical modes are 11Ag + 7B1g + 11B2g + 7B3g, seen in Raman spectra alone; 13B1u + 9B2u + 13B3u, seen in infrared spectra alone; and 10Au, seen in neither.", "Only a few kinds of bond are examined in naming a mode's motion, so it may also stretch others.", "The lines are at their harmonic, transverse frequencies. Stability away from Γ wasn't calculated. Intensities are areas, averaged over directions and for a mole of the formula as it's written. A relative one has the largest as 100, and is null where symmetry forbids the line. Brackets give the direction of the field that is absorbed. Only the main shares of the kinetic energy are given.", "The remaining notes are on the crystal's structure and ground state.", "The gap in r²SCAN is typically 20 to 30% too narrow, by our tests."], "caution": "Some of these results are doubtful; see the notes after them.", "structure": {"cell": {"a": 10.86, "b": 6.512, "c": 5.042}, "sites": [["Na", "4a", 0, 0, 0], ["Cd", "4c", 0.2149, 0.25, 0.4825], ["P", "4c", 0.3975, 0.25, 0.9302], ["O", "4c", 0.0306, 0.25, 0.677], ["O", "4c", 0.3946, 0.25, 0.234], ["O", "8d", 0.1698, 0.5615, 0.3065]], "relaxed_in": "r²SCAN", "starting_structure": "a calculated one from the Materials Project"}, "values": {"infrared_active_lines": 35, "strongest_line_cm-1": 933, "its_intensity_km_per_mol": 920, "total_intensity_km_per_mol": 3787, "highest_polar_longitudinal_frequency_cm-1": 1131, "lines": [{"frequency_cm-1": 68, "symmetry": "Au", "relative_intensity": null, "raman_active": false, "kinetic_energy": "Cd 37%, Na 32%, O 21%"}, {"frequency_cm-1": 72, "symmetry": "B3g", "relative_intensity": null, "raman_active": true, "kinetic_energy": "Cd 80%"}, {"frequency_cm-1": 77, "symmetry": "Ag", "relative_intensity": null, "raman_active": true, "kinetic_energy": "Cd 77%, O 16%"}, {"frequency_cm-1": 103, "symmetry": "B2g", "relative_intensity": null, "raman_active": true, "kinetic_energy": "Cd 90%"}, {"frequency_cm-1": 105, "symmetry": "Ag", "relative_intensity": null, "raman_active": true, "kinetic_energy": "Cd 77%"}, {"frequency_cm-1": 108, "symmetry": "B1g", "relative_intensity": null, "raman_active": true, "kinetic_energy": "Cd 72%, O 19%"}, {"frequency_cm-1": 114, "symmetry": "B2u (∥ b)", "relative_intensity": 0, "raman_active": false, "kinetic_energy": "Na 63%, Cd 19%, O 17%"}, {"frequency_cm-1": 114, "symmetry": "Au", "relative_intensity": null, "raman_active": false, "kinetic_energy": "O 46%, Na 39%"}, {"frequency_cm-1": 117, "symmetry": "B1u (∥ c)", "relative_intensity": 0, "raman_active": false, "kinetic_energy": "Cd 82%"}, {"frequency_cm-1": 117, "symmetry": "B3u (∥ a)", "relative_intensity": 0, "raman_active": false, "kinetic_energy": "Cd 36%, O 29%, P 19%"}, {"frequency_cm-1": 121, "symmetry": "B3u (∥ a)", "relative_intensity": 0, "raman_active": false, "kinetic_energy": "Cd 63%, Na 18%"}, {"frequency_cm-1": 130, "symmetry": "B2g", "relative_intensity": null, "raman_active": true, "kinetic_energy": "Cd 61%, O 29%"}, {"frequency_cm-1": 136, "symmetry": "Au", "relative_intensity": null, "raman_active": false, "kinetic_energy": "Na 45%, Cd 37%, O 18%"}, {"frequency_cm-1": 140, "symmetry": "B1u (∥ c)", "relative_intensity": 3, "raman_active": false, "kinetic_energy": "Cd 33%, Na 29%, O 26%"}, {"frequency_cm-1": 143, "symmetry": "B1g", "relative_intensity": null, "raman_active": true, "kinetic_energy": "O 87%", "motion": "turns PO₄ groups"}, {"frequency_cm-1": 144, "symmetry": "B2u (∥ b)", "relative_intensity": 5, "raman_active": false, "kinetic_energy": "Na 45%, O 27%, Cd 21%"}, {"frequency_cm-1": 149, "symmetry": "B3g", "relative_intensity": null, "raman_active": true, "kinetic_energy": "O 95%", "motion": "turns PO₄ groups"}, {"frequency_cm-1": 158, "symmetry": "B1u (∥ c)", "relative_intensity": 0, "raman_active": false, "kinetic_energy": "Na 72%"}, {"frequency_cm-1": 173, "symmetry": "B3u (∥ a)", "relative_intensity": 5, "raman_active": false, "kinetic_energy": "Na 89%"}, {"frequency_cm-1": 174, "symmetry": "Ag", "relative_intensity": null, "raman_active": true, "kinetic_energy": "O 58%, Cd 23%, P 19%", "motion": "shifts PO₄ groups"}, {"frequency_cm-1": 175, "symmetry": "B2u (∥ b)", "relative_intensity": 5, "raman_active": false, "kinetic_energy": "Na 80%, O 15%"}, {"frequency_cm-1": 180, "symmetry": "Au", "relative_intensity": null, "raman_active": false, "kinetic_energy": "Na 62%, O 24%"}, {"frequency_cm-1": 189, "symmetry": "B3g", "relative_intensity": null, "raman_active": true, "kinetic_energy": "O 69%, P 24%", "motion": "shifts PO₄ groups"}, {"frequency_cm-1": 189, "symmetry": "B2g", "relative_intensity": null, "raman_active": true, "kinetic_energy": "O 61%, P 24%, Cd 16%", "motion": "shifts PO₄ groups"}, {"frequency_cm-1": 201, "symmetry": "Au", "relative_intensity": null, "raman_active": false, "kinetic_energy": "O 55%, Na 44%"}, {"frequency_cm-1": 201, "symmetry": "B2u (∥ b)", "relative_intensity": 1, "raman_active": false, "kinetic_energy": "O 78%, Na 19%", "motion": "turns PO₄ groups"}, {"frequency_cm-1": 205, "symmetry": "B1g", "relative_intensity": null, "raman_active": true, "kinetic_energy": "O 76%, P 22%", "motion": "shifts PO₄ groups"}, {"frequency_cm-1": 209, "symmetry": "B3u (∥ a)", "relative_intensity": 9, "raman_active": false, "kinetic_energy": "Cd 37%, Na 31%, O 24%"}, {"frequency_cm-1": 211, "symmetry": "B1u (∥ c)", "relative_intensity": 5, "raman_active": false, "kinetic_energy": "Na 66%, O 19%"}, {"frequency_cm-1": 228, "symmetry": "Ag", "relative_intensity": null, "raman_active": true, "kinetic_energy": "O 62%, P 22%, Cd 17%", "motion": "shifts PO₄ groups"}, {"frequency_cm-1": 233, "symmetry": "B1u (∥ c)", "relative_intensity": 7, "raman_active": false, "kinetic_energy": "O 56%, Na 23%, P 16%"}, {"frequency_cm-1": 234, "symmetry": "B3u (∥ a)", "relative_intensity": 11, "raman_active": false, "kinetic_energy": "Na 49%, O 29%"}, {"frequency_cm-1": 246, "symmetry": "B2g", "relative_intensity": null, "raman_active": true, "kinetic_energy": "O 52%, P 27%, Cd 21%", "motion": "shifts PO₄ groups"}, {"frequency_cm-1": 251, "symmetry": "Au", "relative_intensity": null, "raman_active": false, "kinetic_energy": "O 85%", "motion": "turns PO₄ groups"}, {"frequency_cm-1": 257, "symmetry": "B1g", "relative_intensity": null, "raman_active": true, "kinetic_energy": "O 80%", "motion": "turns PO₄ groups"}, {"frequency_cm-1": 259, "symmetry": "Ag", "relative_intensity": null, "raman_active": true, "kinetic_energy": "O 85%", "motion": "turns PO₄ groups"}, {"frequency_cm-1": 267, "symmetry": "B3u (∥ a)", "relative_intensity": 1, "raman_active": false, "kinetic_energy": "O 89%", "motion": "turns PO₄ groups"}, {"frequency_cm-1": 274, "symmetry": "B2u (∥ b)", "relative_intensity": 3, "raman_active": false, "kinetic_energy": "Na 60%, O 38%"}, {"frequency_cm-1": 281, "symmetry": "B2g", "relative_intensity": null, "raman_active": true, "kinetic_energy": "O 84%", "motion": "turns PO₄ groups"}, {"frequency_cm-1": 281, "symmetry": "B1u (∥ c)", "relative_intensity": 4, "raman_active": false, "kinetic_energy": "O 64%"}, {"frequency_cm-1": 286, "symmetry": "Au", "relative_intensity": null, "raman_active": false, "kinetic_energy": "Na 71%, O 21%"}, {"frequency_cm-1": 295, "symmetry": "B3g", "relative_intensity": null, "raman_active": true, "kinetic_energy": "O 85%", "motion": "turns PO₄ groups"}, {"frequency_cm-1": 299, "symmetry": "B2u (∥ b)", "relative_intensity": 11, "raman_active": false, "kinetic_energy": "O 66%, Na 21%", "motion": "stretches Cd–O"}, {"frequency_cm-1": 310, "symmetry": "B3u (∥ a)", "relative_intensity": 0, "raman_active": false, "kinetic_energy": "Na 76%, O 21%"}, {"frequency_cm-1": 314, "symmetry": "B1u (∥ c)", "relative_intensity": 9, "raman_active": false, "kinetic_energy": "Na 80%, O 17%"}, {"frequency_cm-1": 394, "symmetry": "B1g", "relative_intensity": null, "raman_active": true, "kinetic_energy": "O 100%", "motion": "bends PO₄ groups"}, {"frequency_cm-1": 406, "symmetry": "B3g", "relative_intensity": null, "raman_active": true, "kinetic_energy": "O 99%", "motion": "bends PO₄ groups"}, {"frequency_cm-1": 412, "symmetry": "Au", "relative_intensity": null, "raman_active": false, "kinetic_energy": "O 98%", "motion": "bends PO₄ groups"}, {"frequency_cm-1": 421, "symmetry": "B2u (∥ b)", "relative_intensity": 0, "raman_active": false, "kinetic_energy": "O 97%", "motion": "bends PO₄ groups"}, {"frequency_cm-1": 450, "symmetry": "Ag", "relative_intensity": null, "raman_active": true, "kinetic_energy": "O 99%", "motion": "bends PO₄ groups"}, {"frequency_cm-1": 451, "symmetry": "B2g", "relative_intensity": null, "raman_active": true, "kinetic_energy": "O 99%", "motion": "bends PO₄ groups"}, {"frequency_cm-1": 472, "symmetry": "B1u (∥ c)", "relative_intensity": 1, "raman_active": false, "kinetic_energy": "O 99%", "motion": "bends PO₄ groups"}, {"frequency_cm-1": 484, "symmetry": "B3u (∥ a)", "relative_intensity": 0, "raman_active": false, "kinetic_energy": "O 98%", "motion": "bends PO₄ groups"}, {"frequency_cm-1": 529, "symmetry": "Au", "relative_intensity": null, "raman_active": false, "kinetic_energy": "O 75%, P 24%", "motion": "bends PO₄ groups"}, {"frequency_cm-1": 530, "symmetry": "B2u (∥ b)", "relative_intensity": 13, "raman_active": false, "kinetic_energy": "O 74%, P 25%", "motion": "bends PO₄ groups"}, {"frequency_cm-1": 555, "symmetry": "B3u (∥ a)", "relative_intensity": 10, "raman_active": false, "kinetic_energy": "O 71%, P 28%", "motion": "bends PO₄ groups"}, {"frequency_cm-1": 559, "symmetry": "B1u (∥ c)", "relative_intensity": 0, "raman_active": false, "kinetic_energy": "O 78%, P 20%", "motion": "bends PO₄ groups"}, {"frequency_cm-1": 561, "symmetry": "B3g", "relative_intensity": null, "raman_active": true, "kinetic_energy": "O 80%, P 20%", "motion": "bends PO₄ groups"}, {"frequency_cm-1": 561, "symmetry": "B1g", "relative_intensity": null, "raman_active": true, "kinetic_energy": "O 81%, P 19%", "motion": "bends PO₄ groups"}, {"frequency_cm-1": 562, "symmetry": "Ag", "relative_intensity": null, "raman_active": true, "kinetic_energy": "O 76%, P 24%", "motion": "bends PO₄ groups"}, {"frequency_cm-1": 574, "symmetry": "B2g", "relative_intensity": null, "raman_active": true, "kinetic_energy": "O 78%, P 21%", "motion": "bends PO₄ groups"}, {"frequency_cm-1": 600, "symmetry": "B1u (∥ c)", "relative_intensity": 15, "raman_active": false, "kinetic_energy": "O 77%, P 23%", "motion": "bends PO₄ groups"}, {"frequency_cm-1": 604, "symmetry": "Ag", "relative_intensity": null, "raman_active": true, "kinetic_energy": "O 77%, P 23%", "motion": "bends PO₄ groups"}, {"frequency_cm-1": 606, "symmetry": "B3u (∥ a)", "relative_intensity": 4, "raman_active": false, "kinetic_energy": "O 76%, P 23%", "motion": "bends PO₄ groups"}, {"frequency_cm-1": 613, "symmetry": "B2g", "relative_intensity": null, "raman_active": true, "kinetic_energy": "O 79%, P 21%", "motion": "bends PO₄ groups"}, {"frequency_cm-1": 928, "symmetry": "B3u (∥ a)", "relative_intensity": 2, "raman_active": false, "kinetic_energy": "O 99%", "motion": "stretches P–O symmetrically"}, {"frequency_cm-1": 930, "symmetry": "B1u (∥ c)", "relative_intensity": 0, "raman_active": false, "kinetic_energy": "O 99%", "motion": "stretches P–O symmetrically"}, {"frequency_cm-1": 933, "symmetry": "B2u (∥ b)", "relative_intensity": 100, "raman_active": false, "kinetic_energy": "O 58%, P 42%", "motion": "stretches P–O antisymmetrically"}, {"frequency_cm-1": 935, "symmetry": "B2g", "relative_intensity": null, "raman_active": true, "kinetic_energy": "O 99%", "motion": "stretches P–O symmetrically"}, {"frequency_cm-1": 936, "symmetry": "Ag", "relative_intensity": null, "raman_active": true, "kinetic_energy": "O 99%", "motion": "stretches P–O symmetrically"}, {"frequency_cm-1": 939, "symmetry": "B3g", "relative_intensity": null, "raman_active": true, "kinetic_energy": "O 57%, P 43%", "motion": "stretches P–O antisymmetrically"}, {"frequency_cm-1": 973, "symmetry": "Au", "relative_intensity": null, "raman_active": false, "kinetic_energy": "O 58%, P 42%", "motion": "stretches P–O antisymmetrically"}, {"frequency_cm-1": 980, "symmetry": "B1g", "relative_intensity": null, "raman_active": true, "kinetic_energy": "O 57%, P 43%", "motion": "stretches P–O antisymmetrically"}, {"frequency_cm-1": 992, "symmetry": "Ag", "relative_intensity": null, "raman_active": true, "kinetic_energy": "O 58%, P 42%", "motion": "stretches P–O antisymmetrically"}, {"frequency_cm-1": 1007, "symmetry": "B2g", "relative_intensity": null, "raman_active": true, "kinetic_energy": "O 57%, P 43%", "motion": "stretches P–O antisymmetrically"}, {"frequency_cm-1": 1015, "symmetry": "B3u (∥ a)", "relative_intensity": 96, "raman_active": false, "kinetic_energy": "O 60%, P 40%", "motion": "stretches P–O antisymmetrically"}, {"frequency_cm-1": 1036, "symmetry": "B1u (∥ c)", "relative_intensity": 81, "raman_active": false, "kinetic_energy": "O 57%, P 43%", "motion": "stretches P–O antisymmetrically"}, {"frequency_cm-1": 1043, "symmetry": "Ag", "relative_intensity": null, "raman_active": true, "kinetic_energy": "O 57%, P 43%", "motion": "stretches P–O antisymmetrically"}, {"frequency_cm-1": 1058, "symmetry": "B2g", "relative_intensity": null, "raman_active": true, "kinetic_energy": "O 57%, P 43%", "motion": "stretches P–O antisymmetrically"}, {"frequency_cm-1": 1064, "symmetry": "B3u (∥ a)", "relative_intensity": 4, "raman_active": false, "kinetic_energy": "O 55%, P 44%", "motion": "stretches P–O antisymmetrically"}, {"frequency_cm-1": 1112, "symmetry": "B1u (∥ c)", "relative_intensity": 4, "raman_active": false, "kinetic_energy": "O 58%, P 42%", "motion": "stretches P–O antisymmetrically"}]}, "ground_state": {"method": "r²SCAN", "program": "dft", "energy_above_hull_meV_per_atom": 0, "magnetic_order": "none"}, "notes_on_the_results": {"notes": ["The second strongest line, at 1015 cm⁻¹, is 96% as strong as the strongest, so a small error could make them change places.", "The Born charges, as means over directions and each element's atoms, are 1.07 for Na, 2.43 for Cd, 3.34 for P and −1.71 for O. A line's dipole needn't follow from the mean Born charges, since their principal values run from −2.66 to −1.10 for O."]}, "run_times": {"this_property": ["r²SCAN DFPT Γ-point phonons, permittivity and Born charges with their ground state (28 atoms, 36 k-points, further k-points of its own for the field's response): 2.1 min on 16 vCPUs (Intel Xeon)."]}}